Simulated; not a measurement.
{"fragment": "MoF6", "formula": "MoF6", "covered_by": "Mo*, 24 in the cell, or 19.4 a nm²", "face": "tetragonal MoSi₂(112)", "about": "Part of a network of reactions for the thermal atomic layer deposition of MoSi2 on itself. The slab was cut from the crystal at rev-vdW-DF2's lattice (a = 3.215, c = 7.867 Å), and is 8.3 Å thick, with its lowest 57% of atoms held and Si outermost. In rev-vdW-DF2 it had the lowest surface energy of 19 endings of 9 low-index faces that aren't polar, each in its smallest cell, at chemical potentials midway between those of the film's equilibria with its two neighbouring solids. In rev-vdW-DF2's tests of this slab with Cl, CO and an adatom, a finer k-mesh than the energies' moved an energy of adsorption by up to 0.02 eV (1.8%), a wider cell (where the site was the same) by 0.03 eV (2.3%), and more held layers by 0.09 eV (7.4%), where the percentages are of those energies' mean size. Its outer atoms shift off their symmetric places, in patterns that lie within 0.02 eV a cell of one another. The film is taken to be this form of the crystal, though it may grow in another, or be amorphous.", "method": "Plane-wave PAW DFT in our DFT code. rev-vdW-DF2 made the structures and vibrations, from starts that learned potentials proposed, and r²SCAN+rVV10, optB88-vdW and RPBE are single points on those structures. optB88-vdW is close kin to rev-vdW-DF2, so their agreement shows little. RPBE has no dispersion, so it binds large fragments too weakly, to the slab and to each other. A star marks what is adsorbed. Energies are electronic, with no zero-point energy unless they say so. PET-MAD ran with D3 dispersion. The slab is Mo24Si60, with its lowest 48 atoms held, in a cell of 1.24 nm² by 27.5 Å, with a dipole correction. Its k-mesh is 2×2 shifted for structures and 3×3 for energies, which are extrapolated from a Gaussian smearing of 0.2 eV. Each energy had a search for lower electronic states. rev-vdW-DF2's also tested for a magnet, and the other methods have spin only where it found one. In a bond or a structure the slab's atoms are marked (s) and the layer's (l), and z is from the slab's highest atom under the layer alone. Atoms count as bonded within 1.22 times the sum of their covalent radii plus 0.1 Å, and hollows of different stacking aren't told apart. Wavenumbers are with the slab held still, so by the reduced mass the stretch of a bond to one of its atoms is too low, by up to about half where that atom is much the lighter. The layer is held still too, so the stretch of a heavy atom's bond to one of its light atoms can be several times too low. The layer serves as the surface. Its atoms stay near their places in the lowest arrangement found in which all touch the slab, and none of the slab's moves by over about 1.8 Å. Each energy is taken against that layer alone. Whatever the equation names is added to the whole layer. Whether such a layer would form, or last at a process's temperature, isn't tested here.", "the_layer_alone_in_rev-vdW-DF2": {"copies_by_their_bonds": {"Mo to 1 Si": 9, "Mo to 2 Mo and 5 Si": 6, "Mo to 1 Mo and 2 Si": 3, "Mo to 1 Mo and 3 Si": 3, "Mo to 2 Si": 3}, "contacts_of_bonding_length_between_copies": {"Mo–Mo": 73}}, "known_errors": ["Against 9 binding energies of H, O and small molecules on Ru, Rh and Ir, derived from measurements, the mean absolute error was 0.33 eV (29% of the mean size) in rev-vdW-DF2, 0.49 (43%) in r²SCAN+rVV10, 0.33 (29%) in optB88-vdW and 0.29 (25%) in RPBE. In rev-vdW-DF2, all of them were too strong. RPBE's error is mostly that of NH₃ and two alkanes, which it binds too weakly or not at all. In rev-vdW-DF2, 7 differences between them of over 0.2 eV (0.61 on average) were 25% off, and 100% had the right sign. So rev-vdW-DF2 missed our pass mark (0.2 eV and 25%, with differences under 50% off and 85% right in sign). Trends between faces are barely tested. No measured case had a halogen, a precursor or a large ligand, or was on Mo or a compound.", "In all 26 whole reactions that were checked against tabulated enthalpies (of metal halides, carbonyls and RuO₄), all four methods put the way from the gaseous precursor to the film too far uphill, by a mean 1.6 to 1.9 eV a molecule (47% to 57% of the mean size). Their spread doesn't show this error, and how it's shared among the steps is unknown.", "That check is of clean faces. Among spectators only two values were checked, water's binding among O on Ru and CO's barrier to burning among O on Rh (with 0.44 of a layer, against the measured 0.5), and the mean absolute error was 0.18 eV (20% of the mean size) in rev-vdW-DF2, 0.33 (37%) in r²SCAN+rVV10, 0.18 (21%) in optB88-vdW and 0.27 (30%) in RPBE. These are too few for a pass.", "A lower arrangement may exist. A fragment that is no step's reactant has seldom had such a start.", "Of 161 random states and tops on covered faces, a search twice as long from another seed found one lower by over 0.1 eV for 29 (18%), by 1.12 eV at most, and only a higher one for 25. It found one for 1 of the 2 that had none.", "In 14 random cases with no spin in the narrower cells, VASP's r²SCAN+rVV10 gave the saddles' heights over their two ends within 0.008 eV of this program's on average (1.0% of their mean size), and 0.04 eV at worst."], "search": "The learned potential PET-MAD relaxed 112 starts, and then 96 changes to the lowest. The starts brought the free molecule down onto the layer, and as that could bond its centre to the surface, 72 more were docked. Another learned potential relaxed the lowest again, with more starts. DFT relaxed 6 of the proposed structures. The given state is from one that was taken from the path of a step.", "reaction": "MoF6(g) → MoF6*", "its_energy_eV": {"covered": {"rev-vdW-DF2": -5.47, "r²SCAN+rVV10": -6.38, "optB88-vdW": -5.61, "RPBE": -3.91, "range": "2.47 eV, 46% of their mean size (0.91 eV without RPBE)", "signs": "agree"}, "clean": {"rev-vdW-DF2": -2.46, "r²SCAN+rVV10": -3.16, "optB88-vdW": -2.69, "RPBE": -1.92}}, "rise_from_the_clean_face_eV": {"rev-vdW-DF2": -3.01, "r²SCAN+rVV10": -3.22, "optB88-vdW": -2.93, "RPBE": -1.99, "range": "1.23 eV, 44% of their mean size (0.29 eV without RPBE)", "signs": "agree"}, "in_rev-vdW-DF2": {"bonded": "Mo to 4 Mo; F to 1 Mo (×5)", "bonded_on_the_clean_face": "F to 1 Si (×2)", "bonds_to_the_slab_Å": {"Mo1–Mo(l)": [2.97, 3.02, 3.1, 3.13], "F3–Mo(l)": [2.05], "F4–Mo(l)": [2.02], "F5–Mo(l)": [2.08], "F6–Mo(l)": [2.06], "F7–Mo(l)": [2.05]}, "own_bonds_Å": {"Mo1–F2": 1.91, "Mo1–F3": 2.11, "Mo1–F4": 2.14, "Mo1–F5": 2.05, "Mo1–F6": 2.14, "Mo1–F7": 2.09}, "bader_charge_e": -2.01, "bader_charges_e": {"Mo1": 1.85, "F2": -0.58, "F3": -0.67, "F4": -0.64, "F5": -0.66, "F6": -0.67, "F7": -0.66}, "work_function_eV": {"the_layer_alone": 4.26, "with_it": 5.34}, "wavenumbers_cm-1": "70 83 114 152 169 179 208 222 243 249 301 322 345 365 370 394 410 421 429 466 598", "structure_Å": "Mo1 0.00 0.00 3.92; F2 0.13 0.03 5.83; F3 0.92 -1.89 4.08; F4 -1.88 0.87 4.46; F5 2.02 0.33 4.02; F6 0.34 2.08 4.26; F7 -1.43 -1.52 4.09; Mo(l) -0.68 1.34 1.37; Mo(l) -1.80 -1.73 2.08; Mo(l) 2.23 0.54 1.96; Mo(l) -2.76 0.74 2.65; Mo(l) 1.05 -3.02 2.37; Mo(l) 0.45 3.12 2.48"}, "notes": ["MoF6* is bound differently on the clean face (F to 1 Si (×2)), so the two faces' values are of unlike states."], "doubts": ["Some of these results are doubtful; see the notes after them."], "notes_on_the_results": {"doubts": ["In rev-vdW-DF2 2 of 6 starts of MoF6* didn't stay as they were. The lowest of those became MoF5* + F*, 1.13 eV below the given state, which may be short-lived.", "In MoF6* on the clean face one Mo–F bond is 2.40 Å, against another's 1.86, so that ligand has nearly left."]}, "run_times": ["a search for a fragment's layers with the learned potential PET-MAD (112 atoms): 2,851 s on 16 vCPUs (AMD EPYC).", "anneals by molecular dynamics, and relaxations with a learned potential, and not DFT (108 atoms): 99 s on one shared H100.", "relaxations with a learned potential, and not DFT, 2 runs (108 to 115 atoms): 1 to 29 s each on one shared H100.", "rev-vdW-DF2 relaxation of a slab in our DFT code, 11 runs (108 to 115 atoms): 105 to 893 s each on 16 vCPUs (AMD EPYC, Intel Xeon).", "rev-vdW-DF2 single point on a slab in our DFT code, with a search for lower electronic states, 5 runs (108 to 115 atoms): 69 to 728 s each on 16 vCPUs (AMD EPYC, Intel Xeon).", "a search for a fragment's poses with the learned potential PET-MAD (115 atoms): 2,704 s on 16 vCPUs (AMD EPYC).", "r²SCAN+rVV10 single point on a slab in our DFT code, with a search for lower electronic states, 2 runs (108 to 115 atoms): 256 s each on 16 vCPUs (AMD EPYC).", "optB88-vdW single point on a slab in our DFT code, with a search for lower electronic states, 2 runs (108 to 115 atoms): 85 to 135 s each on 16 vCPUs (AMD EPYC, Intel Xeon).", "RPBE single point on a slab in our DFT code, with a search for lower electronic states, 2 runs (108 to 115 atoms): 173 to 283 s each on 16 vCPUs (Intel Xeon).", "rev-vdW-DF2 force constants of an adsorbate by finite differences in our DFT code, 2 runs (115 atoms): 379 to 426 s each on 16 vCPUs (AMD EPYC)."]}